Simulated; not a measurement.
{"formula": "CaNi2O4", "space_group": "C2/m", "property": "magnetic ordering temperature, exchange couplings and magnons", "method": {"name": "r²SCAN+U (U = 2.4 eV on Ni) fit to collinear orders' energies, with a classical Monte Carlo", "program": "The DFT code and UppASD 6.0.2", "known_error": "On oxides and fluorides with a U it was mostly too low, and came within a quarter of the measured ordering temperature for 7 of 9 in our first test but only 1 of 11 in a second, where it gave 0.1 to 2 times the measured one, and it was far too high for a ferromagnetic iodide."}, "notes": ["The couplings are from the energies of collinear orders, with the relaxed crystal held. 52 runs were made, in cells of up to 28 atoms. The k-meshes have 60 to 125 points.", "The Curie–Weiss temperature is much rougher than an ordering temperature, and can have the wrong sign where couplings compete.", "A coupling's neighbours are the number of such pairs that an atom of its first site has, on average.", "With the same couplings, quantum spins S would have mean-field and Curie–Weiss temperatures (S + 1)/S times as large as these classical ones.", "With a U the couplings and magnons may still be too strong. Classical spins order too low, which can hide that in the temperature.", "An element's sites are numbered as they come in the structure.", "The remaining notes are on the crystal's structure and ground state.", "In our tests on oxides, the gap in r²SCAN with a U missed measured ones by 0.5 eV on average, and was about as often too wide as too narrow.", "r²SCAN+U can choose the wrong magnetic order, or give one to a crystal that really has none."], "caution": "The crystal's structure or ground state is in some doubt; see the notes after the results.", "structure": {"cell": {"a": 10.256, "b": 6.291, "c": 6.159, "beta": 127.67}, "sites": [["Ca", "4i", 0.3934, 0, 0.6548], ["Ni", "2a", 0, 0, 0], ["Ni", "2c", 0, 0, 0.5], ["Ni", "4e", 0.25, 0.25, 0], ["O", "4i", 0.2259, 0, 0.2151], ["O", "4i", 0.2762, 0, 0.8536], ["O", "8j", 0.0206, 0.1958, 0.7504]], "relaxed_in": "r²SCAN+U (U = 2.4 eV on Ni)", "starting_structure": "a calculated one from the Materials Project"}, "values": {"curie_temperature_K": 27, "mean_field_temperature_K": 37, "curie_weiss_temperature_K": 37, "model_keeps_the_order": true, "magnon_bandwidth_meV": 33, "spin_wave_stiffness_meV_Å2": 48, "exchange_stiffness_pJ_per_m": 0.49, "mean_spins_with_what_they_induce_μB": {"Ni1": 1.0, "Ni2": 1.0, "Ni3": 1.0}, "chief_couplings": [{"pair": "Ni2–Ni3", "distance_Å": 2.98, "neighbours": 4, "J_meV": 1.01}, {"pair": "Ni2–Ni3", "distance_Å": 5.31, "neighbours": 4, "J_meV": 0.13}, {"pair": "Ni2–Ni3", "distance_Å": 5.35, "neighbours": 4, "J_meV": -0.12}, {"pair": "Ni1–Ni3", "distance_Å": 3.01, "neighbours": 4, "J_meV": 0.41}, {"pair": "Ni1–Ni3", "distance_Å": 5.26, "neighbours": 4, "J_meV": 0.05}, {"pair": "Ni1–Ni2", "distance_Å": 3.08, "neighbours": 2, "J_meV": 2.33}, {"pair": "Ni1–Ni2", "distance_Å": 5.14, "neighbours": 4, "J_meV": -0.03}, {"pair": "Ni3–Ni3", "distance_Å": 3.15, "neighbours": 2, "J_meV": 1.86}, {"pair": "Ni3–Ni3", "distance_Å": 5.06, "neighbours": 2, "J_meV": -0.05}, {"pair": "Ni3–Ni3", "distance_Å": 5.13, "neighbours": 2, "J_meV": -0.11}, {"pair": "Ni3–Ni3", "distance_Å": 5.96, "neighbours": 2, "J_meV": -0.16}, {"pair": "Ni3–Ni3", "distance_Å": 5.96, "neighbours": 2, "J_meV": 0.05}, {"pair": "Ni3–Ni3", "distance_Å": 6.02, "neighbours": 2, "J_meV": 1.32}, {"pair": "Ni3–Ni3", "distance_Å": 6.29, "neighbours": 2, "J_meV": 0.47}, {"pair": "Ni2–Ni2", "distance_Å": 5.96, "neighbours": 4, "J_meV": 0.3}, {"pair": "Ni1–Ni1", "distance_Å": 6.02, "neighbours": 4, "J_meV": 0.73}, {"pair": "Ni1–Ni1", "distance_Å": 6.16, "neighbours": 2, "J_meV": -0.35}]}, "ground_state": {"method": "r²SCAN+U", "program": "dft", "energy_above_hull_meV_per_atom": 98, "magnetic_order": "ferromagnetic"}, "notes_on_the_results": {"notes": ["They are fitted to E = −Σ J e·e over pairs of unit vectors, so a positive J favours parallel spins. There are 29 couplings, out to 7.0 Å, which take in those of longer bonds. Of the couplings, 12 are too small to tell from none, and taken as none. The fit has no separate term for 2 bonds within that reach, the shortest at 6.89 Å, so their couplings are either missing or taken in by others. The fit misses the energies by 0.03 meV per spin, where those energies span 7.9 meV per spin.", "All of one atom's couplings add up to: Ni1 +8.57, Ni2 +9.84, Ni3 +9.70 meV.", "In the model this order is stable against every small turn, so no spiral, canting or other order lies lower.", "The magnons are from linear spin-wave theory without anisotropy. Their stiffness is the geometric mean of three principal values that run from 26 to 69 meV Å².", "The remaining notes are on the crystal's structure and ground state.", "Another structure of this formula, one from the Materials Project in space group Pnma, lies 88 meV per atom below the crystal."]}, "run_times": {"this_property": ["r²SCAN+U single point, 48 runs (spin-polarised): from 11 s (28 atoms, 64 k-points) to 2.1 min (28 atoms, 75 k-points) on 16 vCPUs, summing to 29 min.", "r²SCAN+U single point, 4 runs (14 atoms, 5×5×5 k-mesh, spin-polarised): 22 to 48 s each on 4 vCPUs (Intel Xeon), summing to 2.2 min.", "UppASD, classical Heisenberg Monte Carlo temperature scan with the model's ground state and spin waves (4 spins and 45 couplings per cell, supercells of some thousands of spins): 26 s on 16 vCPUs (AMD EPYC).", "Together these used 8.1 vCPU-hours."]}}